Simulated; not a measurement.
{"formula": "SrPd2Al9", "space_group": "P6/mmm", "property": "orbital make-up of the electronic states", "method": {"name": "r²SCAN, with Löwdin's projections of the states", "program": "our DFT code", "known_error": "In our tests on 61 crystals, our DFT code and VASP agreed within 0.05 eV on a centre and 1 point on a share nine times in ten, but another choice of orbitals often changes a share by 10 to 60% of itself, and typically moves a centre by 0.1 eV, or by 0.3 for an early metal's d and 0.7 for a metal's p."}, "notes": ["Our DFT code projects the states on free atoms' orbitals, made orthogonal by Löwdin's method, and our own script averages over energy, so counts and shares are approximate.", "A shell's centre is the mean energy of the middle 80% of its filled states, over all its element's atoms, and its marks are the means around their 10% and 90% points. Its count includes its share of the bonds, so a formally empty shell has one too.", "Energies are from the Fermi level, and states are counted down to −12 eV, or −17 for Al 3p. A shell may have gaps between its marks, so its centre is a mean and needn't be a level. Weight in a distant band can pull a mark far out, and the centre too.", "Densities of states are of both spins, and are converged to about 5%, except beside narrow peaks and in dips. Those at the Fermi level are averaged over about 0.1 eV, so beside a steep edge they take in its tail.", "The rest of the states lies in shells that aren't named, such as most elements' outer s, or in no orbital, as between the atoms. Most metals' empty p shells aren't projected on, so their neighbours' counts and shares take in part of that weight.", "The empty d shell of Sr is projected on for the shares, and not for the counts.", "The d shell of Sr is wide enough to take in part of the neighbours' states, so its weight at the Fermi level can be too high."], "values": {"filled_shells": {"Pd 4d": {"electrons_per_atom": 9.3, "centre_eV": -5.62, "lower_mark_eV": -6.7, "upper_mark_eV": -3.7}, "Al 3p": {"electrons_per_atom": 2.2, "centre_eV": -4.02, "lower_mark_eV": -8.2, "upper_mark_eV": -1.2}}, "states_at_the_fermi_level_per_eV_per_atom": 0.32, "mean_states_per_eV_per_atom_in_ranges_from_the_fermi_level": {"−1.5 to 0 eV": 0.21, "−0.3 to 0 eV": 0.26, "0 to 0.3 eV": 0.4, "0 to 1.5 eV": 0.46}, "shares_at_the_fermi_level_percent": {"Al 3p": 45, "Sr 4d": 11, "Pd 4d": 9, "the rest": 36}, "states_at_the_fermi_level_per_eV_per_atom_of_its_element": {"Sr 4d": 0.4, "Pd 4d": 0.17, "Al 3p": 0.19}}, "structure": {"cell": {"a": 8.119, "c": 4.011}, "sites": [["Sr", "1a", 0, 0, 0], ["Pd", "2c", "1/3", "2/3", 0], ["Al", "3f", 0.5, 0, 0], ["Al", "6m", 0.2076, 0.4152, 0.5]], "relaxed_in": "r²SCAN", "starting_structure": "a calculated one from the Alexandria database"}, "ground_state": {"method": "r²SCAN", "program": "our DFT code", "energy_above_hull_meV_per_atom": 74, "magnetic_order": "none"}, "notes_on_the_results": {"notes": ["Within 1.5 eV of the Fermi level the density of states, per eV and atom and averaged over about 0.1 eV, is highest (0.52) at +1.20 eV. Within 1.5 eV of the Fermi level it is lowest (0.14) at −0.75 eV.", "The remaining notes are on the crystal's structure and ground state.", "Another structure of this formula, one from Alexandria in space group I4_1/amd, lies 51 meV per atom below the crystal."]}, "run_times": {"this_property": ["Our DFT code, r²SCAN single point with density of states, 2 runs (12 atoms, 225 k-points, 1,600-point k-mesh for the density of states): 13 to 16 s each on 16 vCPUs (Intel Xeon).", "Of these, the runs added for the analysis of the shells (methods run: r²SCAN) used 3.5 vCPU-minutes.", "Of these, the runs added for the analysis of the Fermi level (methods run: r²SCAN) used 4.3 vCPU-minutes.", "A calculation may also rest on runs that weren't added for it."]}}